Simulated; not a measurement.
{"material": "Mg(0001) on NbC(001) (rock salt structure)", "family": "metal films on conducting carbides and nitrides", "design": {"metal": "Mg(0001)", "substrate": "NbC(001)"}, "interface": "Mg(0001) on NbC(001) (rock salt structure)", "metal_structure": "hcp", "model": "A clean film on a clean face, at 0 K. It is strained to a common cell with at least six of its atoms to a layer, and never to a smaller one or a multiple of that, even where the two lattices match, so it usually meets the face at many different sites. The work of adhesion is the work to part them, or twice the metal's surface energy if that is less. The contact angle follows from it by the Young–Dupré equation.", "method": "r²SCAN+rVV10 with PAW at 450 eV, in the DFT code. The learned potential PET-MAD searched for the face's reconstruction and the film's placing, and DFT relaxed the lowest that it found, with the ceramic's lower half held and the film's outer layers rigid. There is no dipole correction. Each material's crystal and surface energy, and an insulator's band edges, were calculated once beforehand, and aren't among this design's timed runs.", "check_against_measurements": {"summary": "The work of adhesion was compared with published wetting, mostly read at second hand (Samsonov 1980, Xiao 1996, Nicholas 1998, Frage 2002, and others). Nearly all is of liquid drops, whose works were divided by 0.78, the median ratio of the liquids' measured tensions to the calculated surface energies. Only six pairs on these crystals were scored, too few for a verdict. Changes between Ag, Cu, Co and Ni on TiN were 0.89 J/m² off, against 1.68 for predicting none. The one change of substrate was 2.7 J/m² off, against a single doubtful angle for Co on ZrN, so the least change is supported only for a change of metal. On TiN and TiC, Ag, Cu, Co and Sn came out 0.5 to 1.2 J/m² too high. Pairs that reacted in the laboratory or were disputed were left out, though some are allowed here, such as Co on TiC. The angle was not scored, and the height is unchecked. Those six are all on the rock salt structure. Two that were found later, Cu on Mo₂C and Ag on Ti₂SnC, were missed by 0.1 and 0.2 J/m². The second was calculated to wet fully, so its value is just twice silver's surface energy. The other structures are unchecked, as are films of Sb, Bi and compounds.", "properties": {"work of adhesion": {"bar": "missed, with an error in a change of 1.30 J/m² where at most 0.45 was allowed, on 4 independent changes where 8 were needed", "least_change_taken_as_resolved": "1.5 J/m²"}}}, "caution": "Some of these results are doubtful; see the notes after them.", "work_of_adhesion_J_per_m2": 1.33, "work_to_part_J_per_m2": 1.63, "work_to_part_before_sides_relax_J_per_m2": 2.18, "work_to_part_by_PET_MAD_J_per_m2": 1.38, "contact_angle_degrees": 0, "metal_surface_energy_J_per_m2": 0.66, "ceramic_surface_energy_mean_of_both_faces_J_per_m2": 1.97, "first_layer_above_highest_ceramic_atom_angstrom": 2.28, "first_layer_to_nearest_ceramic_atom": {"Mg–Nb": {"least_angstrom": 2.92, "mean_angstrom": 3.11}, "Mg–C": {"least_angstrom": 2.24, "mean_angstrom": 2.39}}, "area_angstrom2": 110.2, "film_principal_strains": [0.052, -0.0061], "angle_as_laid_between_film_shortest_in_plane_bond_and_face_shortest_repeat_degrees": 14.0, "k_mesh": [3, 3, 1], "structure_relaxed_by_PET_MAD": {"cell_angstrom": [[3.165, 9.494, 0.0], [-9.494, 6.329, 0.0], [0.0, 0.0, 27.836]], "elements": ["Nb", "Nb", "Nb", "Nb", "Nb", "Nb", "Nb", "Nb", "Nb", "Nb", "Nb", "C", "C", "C", "C", "C", "C", "C", "C", "C", "C", "C", "Nb", "Nb", "Nb", "Nb", "Nb", "Nb", "Nb", "Nb", "Nb", "Nb", "Nb", "C", "C", "C", "C", "C", "C", "C", "C", "C", "C", "C", "Nb", "Nb", "Nb", "Nb", "Nb", "Nb", "Nb", "Nb", "Nb", "Nb", "Nb", "C", "C", "C", "C", "C", "C", "C", "C", "C", "C", "C", "Nb", "Nb", "Nb", "Nb", "Nb", "Nb", "Nb", "Nb", "Nb", "Nb", "Nb", "C", "C", "C", "C", "C", "C", "C", "C", "C", "C", "C", "Mg", "Mg", "Mg", "Mg", "Mg", "Mg", "Mg", "Mg", "Mg", "Mg", "Mg", "Mg", "Mg", "Mg", "Mg", "Mg", "Mg", "Mg", "Mg", "Mg", "Mg", "Mg", "Mg", "Mg", "Mg", "Mg", "Mg", "Mg", "Mg", "Mg", "Mg", "Mg", "Mg", "Mg", "Mg", "Mg", "Mg", "Mg", "Mg", "Mg", "Mg", "Mg", "Mg", "Mg", "Mg", "Mg", "Mg", "Mg"], "positions_angstrom": [[-4.747, 7.911, 5.676], [-4.747, 11.076, 5.676], [-4.747, 14.24, 5.676], [-1.583, 4.746, 5.676], [-1.583, 7.911, 5.676], [-1.583, 11.076, 5.676], [-4.747, 4.746, 5.676], [-7.912, 7.911, 5.676], [1.582, 4.746, 5.676], [1.582, 7.911, 5.676], [-1.583, 1.582, 5.676], [-6.33, 9.492, 5.5], [-6.33, 12.657, 5.5], [3.164, 9.492, 5.5], [-3.165, 6.328, 5.5], [-3.165, 9.492, 5.5], [-3.165, 12.657, 5.5], [-6.33, 6.328, 5.5], [-0.001, 3.163, 5.5], [-0.001, 6.328, 5.5], [-0.001, 9.492, 5.5], [-3.165, 3.163, 5.5], [-6.329, 6.329, 7.774], [-6.329, 9.494, 7.774], [-6.329, 12.658, 7.774], [-3.164, 3.164, 7.774], [-3.164, 6.329, 7.774], [-3.164, 9.494, 7.774], [-3.164, 12.658, 7.774], [0.0, 0.0, 7.774], [0.0, 3.164, 7.774], [0.0, 6.329, 7.774], [0.0, 9.494, 7.774], [-4.747, 7.911, 7.774], [-4.747, 11.076, 7.774], [-4.747, 14.24, 7.774], [-1.582, 4.747, 7.774], [-1.582, 7.911, 7.774], [-1.582, 11.076, 7.774], [-4.747, 4.747, 7.774], [-7.911, 7.911, 7.774], [1.582, 4.747, 7.774], [1.582, 7.911, 7.774], [-1.582, 1.582, 7.774], [-4.745, 7.906, 9.989], [-4.763, 11.094, 10.001], [-4.756, 14.228, 10.01], [-1.582, 4.746, 9.985], [-1.585, 7.914, 9.986], [-1.584, 11.072, 9.986], [-4.747, 4.747, 9.991], [-7.914, 7.909, 9.991], [1.606, 4.775, 9.998], [1.605, 7.901, 10.005], [-1.58, 1.585, 9.986], [-6.33, 9.491, 10.027], [-6.324, 12.662, 10.062], [0.001, 0.0, 10.037], [-3.163, 6.324, 10.022], [-3.173, 9.495, 10.018], [-3.162, 12.654, 10.038], [-6.333, 6.323, 10.006], [0.01, 3.172, 10.016], [-0.0, 6.331, 10.028], [0.006, 9.487, 10.015], [-3.166, 3.16, 10.01], [-6.322, 6.34, 12.132], [-6.339, 9.493, 12.146], [-6.316, 12.675, 12.246], [-3.158, 3.159, 12.142], [-3.165, 6.318, 12.152], [-3.174, 9.469, 12.141], [-3.164, 12.646, 12.164], [-9.497, 6.338, 12.164], [0.0, 3.183, 12.145], [-0.006, 6.344, 12.149], [-0.019, 9.5, 12.14], [-4.76, 7.898, 12.33], [-4.744, 11.064, 12.329], [-4.735, 14.248, 12.361], [-1.58, 4.749, 12.292], [-1.596, 7.908, 12.321], [-1.587, 11.066, 12.293], [-4.742, 4.734, 12.297], [-7.918, 7.92, 12.296], [-7.909, 11.089, 12.3], [1.576, 7.924, 12.326], [-1.583, 1.587, 12.288], [-4.804, 20.576, 14.507], [-1.799, 17.115, 14.566], [-1.351, 14.016, 14.499], [-7.993, 17.546, 14.498], [-4.931, 17.557, 14.509], [-4.276, 14.626, 14.548], [-1.527, 10.966, 14.51], [-8.184, 14.488, 14.517], [-6.094, 12.879, 15.594], [-4.61, 10.705, 14.523], [1.377, 17.371, 14.557], [-7.841, 20.579, 14.519], [-6.181, 19.421, 17.042], [-3.869, 17.222, 17.243], [-1.804, 14.996, 17.238], [0.178, 12.524, 17.016], [-7.017, 16.254, 17.041], [-4.79, 14.307, 17.515], [-3.037, 11.9, 17.01], [-0.666, 9.407, 17.076], [-8.422, 13.111, 17.243], [-3.018, 20.124, 17.263], [-0.598, 18.205, 17.117], [1.22, 15.65, 17.196], [-4.24, 19.095, 19.773], [-2.13, 16.722, 19.773], [-0.02, 14.348, 19.773], [-7.404, 18.304, 19.773], [-5.294, 15.931, 19.773], [-3.185, 13.557, 19.773], [-1.075, 11.184, 19.773], [-8.459, 15.14, 19.773], [-6.349, 12.766, 19.773], [-4.24, 10.393, 19.773], [1.035, 17.513, 19.773], [-6.349, 21.468, 19.773], [-5.998, 19.623, 22.336], [-3.888, 17.249, 22.336], [-1.778, 14.876, 22.336], [0.331, 12.502, 22.336], [-7.052, 16.458, 22.336], [-4.943, 14.085, 22.336], [-2.833, 11.711, 22.336], [-0.724, 9.338, 22.336], [-8.107, 13.294, 22.336], [-2.833, 20.414, 22.336], [-0.724, 18.04, 22.336], [1.386, 15.667, 22.336]]}, "structure_relaxed_by_DFT": {"cell_angstrom": [[3.165, 9.494, 0.0], [-9.494, 6.329, 0.0], [0.0, 0.0, 27.836]], "elements": ["Nb", "Nb", "Nb", "Nb", "Nb", "Nb", "Nb", "Nb", "Nb", "Nb", "Nb", "C", "C", "C", "C", "C", "C", "C", "C", "C", "C", "C", "Nb", "Nb", "Nb", "Nb", "Nb", "Nb", "Nb", "Nb", "Nb", "Nb", "Nb", "C", "C", "C", "C", "C", "C", "C", "C", "C", "C", "C", "Nb", "Nb", "Nb", "Nb", "Nb", "Nb", "Nb", "Nb", "Nb", "Nb", "Nb", "C", "C", "C", "C", "C", "C", "C", "C", "C", "C", "C", "Nb", "Nb", "Nb", "Nb", "Nb", "Nb", "Nb", "Nb", "Nb", "Nb", "Nb", "C", "C", "C", "C", "C", "C", "C", "C", "C", "C", "C", "Mg", "Mg", "Mg", "Mg", "Mg", "Mg", "Mg", "Mg", "Mg", "Mg", "Mg", "Mg", "Mg", "Mg", "Mg", "Mg", "Mg", "Mg", "Mg", "Mg", "Mg", "Mg", "Mg", "Mg", "Mg", "Mg", "Mg", "Mg", "Mg", "Mg", "Mg", "Mg", "Mg", "Mg", "Mg", "Mg", "Mg", "Mg", "Mg", "Mg", "Mg", "Mg", "Mg", "Mg", "Mg", "Mg", "Mg", "Mg"], "positions_angstrom": [[-4.747, 7.911, 5.676], [-4.747, 11.076, 5.676], [-4.747, 14.24, 5.676], [-1.583, 4.746, 5.676], [-1.583, 7.911, 5.676], [-1.583, 11.076, 5.676], [-4.747, 4.746, 5.676], [-7.912, 7.911, 5.676], [1.582, 4.746, 5.676], [1.582, 7.911, 5.676], [-1.583, 1.582, 5.676], [-6.33, 9.492, 5.5], [-6.33, 12.657, 5.5], [3.164, 9.492, 5.5], [-3.165, 6.328, 5.5], [-3.165, 9.492, 5.5], [-3.165, 12.657, 5.5], [-6.33, 6.328, 5.5], [-0.001, 3.163, 5.5], [-0.001, 6.328, 5.5], [-0.001, 9.492, 5.5], [-3.165, 3.163, 5.5], [-6.329, 6.329, 7.774], [-6.329, 9.494, 7.774], [-6.329, 12.658, 7.774], [-3.164, 3.164, 7.774], [-3.164, 6.329, 7.774], [-3.164, 9.494, 7.774], [-3.164, 12.658, 7.774], [0.0, 0.0, 7.774], [0.0, 3.164, 7.774], [0.0, 6.329, 7.774], [0.0, 9.494, 7.774], [-4.747, 7.911, 7.774], [-4.747, 11.076, 7.774], [-4.747, 14.24, 7.774], [-1.582, 4.747, 7.774], [-1.582, 7.911, 7.774], [-1.582, 11.076, 7.774], [-4.747, 4.747, 7.774], [-7.911, 7.911, 7.774], [1.582, 4.747, 7.774], [1.582, 7.911, 7.774], [-1.582, 1.582, 7.774], [-4.749, 7.909, 9.978], [-4.756, 11.082, 9.993], [-4.751, 14.236, 9.992], [-1.585, 4.746, 9.986], [-1.588, 7.91, 9.982], [-1.583, 11.071, 9.985], [-4.744, 4.742, 9.99], [-7.913, 7.913, 9.99], [1.592, 4.76, 9.993], [1.591, 7.91, 9.996], [-1.585, 1.58, 9.986], [-6.331, 9.495, 10.04], [-6.327, 12.662, 10.06], [0.003, 0.001, 10.054], [-3.168, 6.328, 10.032], [-3.169, 9.494, 10.03], [-3.166, 12.657, 10.057], [-6.33, 6.325, 10.018], [-0.0, 3.168, 10.026], [0.002, 6.332, 10.042], [-0.002, 9.49, 10.028], [-3.164, 3.161, 10.024], [-6.324, 6.333, 12.131], [-6.333, 9.487, 12.147], [-6.314, 12.672, 12.212], [-3.155, 3.159, 12.145], [-3.168, 6.318, 12.148], [-3.171, 9.47, 12.14], [-3.161, 12.647, 12.167], [-9.496, 6.337, 12.166], [0.0, 3.178, 12.145], [-0.008, 6.341, 12.149], [-0.018, 9.497, 12.142], [-4.755, 7.899, 12.278], [-4.742, 11.07, 12.285], [-4.736, 14.248, 12.32], [-1.578, 4.747, 12.249], [-1.595, 7.91, 12.272], [-1.584, 11.067, 12.249], [-4.739, 4.737, 12.252], [-7.916, 7.921, 12.248], [-7.906, 11.086, 12.25], [1.58, 7.92, 12.28], [-1.586, 1.587, 12.245], [-4.788, 20.592, 14.485], [-1.832, 17.094, 14.563], [-1.332, 14.032, 14.495], [-7.972, 17.533, 14.486], [-4.923, 17.589, 14.495], [-4.243, 14.683, 14.585], [-1.52, 10.969, 14.496], [-8.206, 14.469, 14.512], [-6.068, 12.879, 15.51], [-4.608, 10.661, 14.519], [1.339, 17.374, 14.544], [-7.82, 20.582, 14.503], [-6.164, 19.443, 17.075], [-3.883, 17.207, 17.261], [-1.809, 14.957, 17.268], [0.196, 12.513, 17.044], [-7.012, 16.26, 17.07], [-4.819, 14.263, 17.512], [-3.027, 11.871, 17.045], [-0.683, 9.374, 17.102], [-8.346, 13.124, 17.265], [-3.004, 20.15, 17.264], [-0.639, 18.141, 17.158], [1.258, 15.628, 17.213], [-4.234, 19.086, 19.756], [-2.124, 16.713, 19.756], [-0.014, 14.34, 19.756], [-7.398, 18.295, 19.756], [-5.288, 15.922, 19.756], [-3.179, 13.549, 19.756], [-1.069, 11.175, 19.756], [-8.453, 15.131, 19.756], [-6.343, 12.758, 19.756], [-4.234, 10.384, 19.756], [1.041, 17.504, 19.756], [-6.343, 21.46, 19.756], [-5.992, 19.614, 22.318], [-3.882, 17.241, 22.318], [-1.772, 14.867, 22.318], [0.337, 12.494, 22.318], [-7.046, 16.449, 22.318], [-4.937, 14.076, 22.318], [-2.827, 11.703, 22.318], [-0.718, 9.329, 22.318], [-8.101, 13.285, 22.318], [-2.827, 20.405, 22.318], [-0.718, 18.032, 22.318], [1.392, 15.658, 22.318]]}, "work_of_adhesion_is_capped": "The calculated work to part is larger than the metal's own work of cohesion, so the work of adhesion is the latter. The work to part is the interface's, and a margin of under about 0.1 J/m² doesn't settle which would break first.", "notes_on_the_results": {"warnings": ["The first layer's atoms have moved sideways against one another by 1.0 Å in rms, so that layer has turned or rearranged under the rest of the film, and the results are for that structure. In PET-MAD this placing takes 1.38 J/m² to part, against a median of 1.38 for all 16."]}, "run_times": ["search of a film's placings with PET-MAD (136 atoms): 99 s on 16 vCPUs (AMD EPYC).", "r²SCAN+rVV10 relaxation of a slab, 5 runs (48 to 136 atoms): 30 to 797 s each on 16 vCPUs (AMD EPYC, Intel Xeon)."]}